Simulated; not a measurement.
{"formula": "LaRhIr2Al4", "space_group": "R-3m", "property": "Bader charges", "method": {"name": "r²SCAN, with Bader's analysis of the density", "program": "our DFT code", "known_error": "In our tests on over 100 crystals, our DFT code's and VASP's mean charges of an element differed by 0.01 e in the median, and by about 0.3 e at most, in perchlorates, where our DFT code's match a calculation with all the electrons."}, "notes": ["Sites are numbered by element in the order of the structure's list, and are given only where an element's atoms differ by 0.05 e or more.", "A Bader charge is not an oxidation state: in a salt it's usually smaller, and in an alloy it also counts how the atoms share the space.", "Our own script averages the atoms' charges, and gives any maximum of the density on a bond between two like atoms of a non-metal or metalloid to those atoms.", "Electrons between the atoms, as in an electride, count as an atom's unless the density has a maximum there.", "The values leave out spin–orbit coupling."], "structure": {"cell": {"a": 4.208, "c": 27.189}, "sites": [["La", "3a", 0, 0, 0], ["Rh", "3b", 0, 0, 0.5], ["Ir", "6c", 0, 0, 0.2312], ["Al", "6c", 0, 0, 0.1338], ["Al", "6c", 0, 0, 0.4094]], "relaxed_in": "r²SCAN", "starting_structure": "a calculated one from the Alexandria database"}, "values": {"mean_charges_e": {"La": 1.39, "Rh": -1.76, "Ir": -3.28, "Al": 1.74}, "charges_of_unlike_sites_e": {"Al1": 2.13, "Al2": 1.34}, "mean_basin_volumes_Å3": {"La": 24.4, "Rh": 19.7, "Ir": 31.4, "Al": 8.0}}, "ground_state": {"method": "r²SCAN", "program": "our DFT code", "energy_above_hull_meV_per_atom": 50, "magnetic_order": "none"}, "run_times": {"this_property": ["Our DFT code, r²SCAN single point with Bader charges (8 atoms, 722 k-points): 21 s on 4 vCPUs (AMD EPYC)."]}}